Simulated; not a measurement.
{"formula": "ZrTiNb14", "space_group": "Cmmm", "property": "plasma frequency and Fermi velocity", "method": {"name": "r²SCAN", "program": "The DFT code and BoltzTraP2 26.3.1", "known_error": "In our tests on 28 metals, its plasma frequencies missed the measured ones by 13% in the median and were mostly too high, most of all in the magnets Fe and FeSn, at 1.7 and 2.6 times the measured."}, "notes": ["BoltzTraP2 interpolated the bands from 6636 irreducible k-points. The sums over the Fermi surface are at 300 K, without spin–orbit coupling. The plasma frequency is Drude's, unscreened. All electrons are taken to have one mean free path λ, which isn't calculated. Correlations that make electrons heavier are left out."], "structure": {"cell": {"a": 6.638, "b": 9.48, "c": 9.271}, "sites": [["Zr", "2a", 0, 0, 0], ["Ti", "2b", 0.5, 0, 0], ["Nb", "2c", 0.5, 0, 0.5], ["Nb", "2d", 0, 0, 0.5], ["Nb", "4e", 0.25, 0.25, 0], ["Nb", "4f", 0.25, 0.25, 0.5], ["Nb", "8n", 0, 0.2516, 0.247], ["Nb", "8o", 0.2528, 0, 0.2597]], "relaxed_in": "r²SCAN", "starting_structure": "a calculated one from the Alexandria database"}, "values": {"plasma_frequency_eV": 5.92, "rms_fermi_velocity_1e5_m_per_s": 4.08, "resistivity_times_mean_free_path_1e-16_ohm_m2": 6.36, "lowest_plasma_frequency_eV": 5.16, "highest_plasma_frequency_eV": 6.95, "resistivity_times_mean_free_path_along_best_axis_1e-16_ohm_m2": 4.62, "resistivity_times_mean_free_path_along_worst_axis_1e-16_ohm_m2": 8.65}, "ground_state": {"method": "r²SCAN", "program": "dft", "energy_above_hull_meV_per_atom": 34, "magnetic_order": "none"}, "notes_on_the_results": {"notes": ["The plasma frequency is 6.95 eV along a, 5.50 along b and 5.16 along c, with a root mean square of 5.92. On their own k-mesh, these sums have 1.47 states per eV and atom at the Fermi level.", "The resistivity times λ is 4.62 × 10⁻¹⁶ Ω m² along a, 7.18 along b and 8.65 along c, with a harmonic mean of 6.36."]}, "run_times": {"this_property": ["r²SCAN single point with band energies, 20 runs (16 atoms, 144 k-points): from 8 s (bands at 55 k-points) to 2.7 min (bands at 884 k-points) on 16 vCPUs, summing to 24 min.", "BoltzTraP2, band interpolation and Boltzmann transport, 5 runs (16 atoms, 18 bands): from 4 s (55 irreducible k-points) to 32 s (2,316 irreducible k-points) on 4 vCPUs (Intel Xeon), summing to 58 s.", "BoltzTraP2, band interpolation and Boltzmann transport (16 atoms, 18 bands, 6,636 irreducible k-points): 2.8 min on 32 vCPUs (AMD EPYC).", "Together these used 8.0 vCPU-hours."]}}